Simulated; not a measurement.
{"formula": "C10H17N3O4", "space_group": "P2_1", "property": "effective masses", "method": {"name": "r²SCAN+rVV10 without spin–orbit coupling or phonons, as the bare bands' conductivity masses, averaged over each edge's carriers at 300 K", "program": "The DFT code and BoltzTraP2 26.3.1"}, "notes": ["A carrier's mass is the harmonic mean over directions.", "The distance to the next band is the least at one k-point, among the states within 0.1 eV of the edge.", "A density-of-states mass gives the effective density of states at 300 K, and can lie under the conductivity mass where a band isn't parabolic.", "Values are capped at 50 mₑ. A heavier mass is only rough, and the interpolation's noise can make it far too light.", "Coordinates of k are in the reciprocal axes of the conventional cell.", "The remaining notes are on the crystal's structure and ground state.", "In a crystal of molecules, the gap in r²SCAN+rVV10 was typically 35 to 45% narrower than by G₀W₀ in our tests."], "values": {"electron_mass_mₑ": 9.5, "electron_masses_by_direction_mₑ": {"along b": 6.1, "at 16° from c": 12, "at 16° from the normal to the bc plane": 15}, "electron_density_of_states_mass_mₑ": 7.8, "effective_density_of_conduction_states_at_300_K_per_cm3": 5.5e+20, "conduction_bottom_at": "Γ", "distance_to_the_next_conduction_band_eV": 0.0, "hole_mass_mₑ": 15, "hole_masses_by_direction_mₑ": {"along b": 8.9, "along a": 12, "normal to the ab plane": "over 50"}, "hole_density_of_states_mass_mₑ": 12, "effective_density_of_valence_states_at_300_K_per_cm3": 1e+21, "valence_top_at": "near k = (0.11, 0, −0.39)", "distance_to_the_next_valence_band_eV": 0.0}, "structure": {"cell": {"a": 6.429, "b": 8.681, "c": 10.091, "beta": 104.01}, "sites": [["C", "2a", 0.0311, 0, 0.4547], ["C", "2a", 0.0803, 0.0381, 0.0288], ["C", "2a", 0.0953, 0.1802, 0.1245], ["C", "2a", 0.187, 0.4408, 0.5306], ["C", "2a", 0.1409, 0.1292, 0.273], ["C", "2a", 0.2403, 0.535, 0.7588], ["C", "2a", 0.1911, 0.8687, 0.4599], ["C", "2a", 0.2167, 0.0799, 0.9296], ["C", "2a", 0.3079, 0.4047, 0.677], ["C", "2a", 0.3578, 0.21, -0.001], ["H", "2a", 0.0526, 0.7485, 0.9018], ["H", "2a", 0.0851, 0.5148, 0.0233], ["H", "2a", 0.1465, 0.9369, 0.0891], ["H", "2a", 0.0989, 0.0864, 0.5318], ["H", "2a", 0.1716, 0.3417, 0.4628], ["H", "2a", 0.1189, 0.1244, 0.8327], ["H", "2a", 0.2669, 0.5329, 0.4884], ["H", "2a", 0.2448, 0.5024, 0.8636], ["H", "2a", 0.2552, 0.2945, 0.709], ["H", "2a", 0.3411, 0.6365, 0.7599], ["H", "2a", 0.3341, 0.3615, 0.1546], ["H", "2a", 0.3129, 0.9839, 0.9084], ["H", "2a", 0.3198, 0.637, 0.2876], ["H", "2a", 0.384, 0.951, 0.6381], ["H", "2a", 0.4808, 0.4014, 0.6898], ["H", "2a", 0.4213, 0.6457, 0.1632], ["H", "2a", 0.458, 0.7742, 0.5865], ["O", "2a", 0.166, 0.7748, 0.3647], ["O", "2a", 0.3239, 0.1375, 0.3483], ["O", "2a", 0.3911, 0.5738, 0.2316], ["O", "2a", 0.4809, 0.7604, 0.0325], ["N", "2a", -0.0199, 0.0688, 0.3184], ["N", "2a", 0.2761, 0.2652, 0.1001], ["N", "2a", 0.3456, 0.8591, 0.5745]], "relaxed_in": "r²SCAN+rVV10", "starting_structure": "a measured one from the Crystallography Open Database"}, "ground_state": {"method": "r²SCAN+rVV10", "program": "dft", "energy_above_hull_meV_per_atom": 117, "magnetic_order": "none"}, "notes_on_the_results": {"notes": ["The valence band comes within 0.02 eV of its top at Γ too.", "Holes, whose edge lies at a point near k = (0.11, 0, −0.39): 8.90 mₑ along b, 11.6 along a and 160 normal to the ab plane, with a harmonic mean of 14.7. Their band comes within 0.02 eV of that edge at Γ, where the gap counts as direct. Their density-of-states mass, with all bands and valleys, is 11.8 mₑ. At the edge's own wavevector, the next band lies 0.10 eV lower. Among the states within 0.1 eV of the edge, that vertical distance falls to zero.", "The remaining notes are on the crystal's structure and ground state.", "Its volume ends 8% smaller than in the measured structure from which it began. The calculation leaves out thermal and zero-point expansion."], "on_the_method": {"known_error": "We have no test on crystals of molecules or on bands as narrow as its electrons' and holes', whose masses depend strongly on the functional, and whose real carriers often hop as small polarons."}}, "run_times": {"this_property": ["r²SCAN+rVV10 single point with band energies, 6 runs (68 atoms, 24 k-points): from 14 s (bands at 19 k-points) to 2.9 min (bands at 320 k-points) on 16 vCPUs, summing to 7.5 min.", "BoltzTraP2, band interpolation and Boltzmann transport (68 atoms, 10 bands, 202 irreducible k-points): 7 s on 4 vCPUs (AMD EPYC).", "Together these used 2.0 vCPU-hours."]}}